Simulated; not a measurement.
{"formula": "RbGaH2", "space_group": "Pnma", "property": "Bader charges", "method": {"name": "r²SCAN, with Bader's analysis of the density", "program": "our DFT code", "known_error": "In our tests on over 100 crystals, our DFT code's and VASP's mean charges of an element differed by 0.01 e in the median, and by about 0.3 e at most, in perchlorates, where our DFT code's match a calculation with all the electrons."}, "notes": ["A Bader charge is not an oxidation state: in a salt it's usually smaller, and in an alloy it also counts how the atoms share the space.", "Our own script averages the atoms' charges, and gives any maximum of the density on a bond between two like atoms of a non-metal or metalloid to those atoms.", "The remaining notes are on the crystal's structure and ground state.", "The gap in r²SCAN is typically 20 to 30% too narrow, by our tests."], "structure": {"cell": {"a": 7.464, "b": 4.488, "c": 9.462}, "sites": [["Rb", "4c", 0.1235, 0.25, 0.1746], ["Ga", "4c", 0.0629, 0.25, 0.5342], ["H", "4c", 0.1003, 0.25, 0.7057], ["H", "4c", 0.2757, 0.25, 0.4821]], "relaxed_in": "r²SCAN", "starting_structure": "a measured one, of the deuterated compound, from the Crystallography Open Database"}, "values": {"mean_charges_e": {"Rb": 0.81, "Ga": 0.27, "H": -0.54}, "mean_basin_volumes_Å3": {"Rb": 29.1, "Ga": 21.6, "H": 14.2}}, "ground_state": {"method": "r²SCAN", "program": "our DFT code", "energy_above_hull_meV_per_atom": 0, "magnetic_order": "none"}, "run_times": {"this_property": ["Our DFT code, r²SCAN single point with Bader charges (16 atoms, 120 k-points): 19 s on 4 vCPUs (AMD EPYC)."]}}